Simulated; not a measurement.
{"formula": "Y3TiBi5", "space_group": "P6_3/mcm", "property": "optical response and colour of a metal", "method": {"name": "r²SCAN+rVV10", "program": "dft", "known_error": "In our tests on 21 metals, its reflectance near 633 nm missed the measured one by 4 percentage points in the median, but by 19 to 28 in copper, TiN and AuAl₂, and in an earlier test by 38 in VN."}, "notes": ["The spectrum is that of independent particles, without local fields or spin–orbit coupling. The free electrons' damping isn't calculated, but taken as 0.1 eV. The transitions between bands are smeared by 0.1 eV, and their lifetimes, which would smooth peaks and dips, are left out.", "A reflectance is a flat surface's at normal incidence, and the colour is that of its mirror reflection in daylight. They and ε are means over polarisations. The film is free-standing and has that mean ε, and the sunlight is AM1.5G. The sphere is far smaller than the wavelength, and a value for a range is a mean over photon energy.", "The lowest plasmon is taken as the first energy at which ε₁ rises through zero with an ε₂ under 2, or under 5 if that zero is sharp. The strongest peak of energy loss can lie far higher. Over 8 eV ε₁ often grazes zero, so the plasmon can be many eV wide, and another zero could have counted. Its energy hasn't been tested against measurement."], "values": {"unscreened_plasma_energy_of_free_electrons_eV": 3.08, "least_unscreened_plasma_energy_over_polarisations_eV": 1.89, "polarisation_of_plasmon_and_onset": "along c", "lowest_plasmon_eV": 15.0, "interband_onset_eV": null, "reflectance_percent": {"450 nm": 52, "550 nm": 53, "633 nm": 56, "650 nm": 57}, "permittivity_at_633_nm": {"ε1": 2.3, "ε2": 24}, "interband_ε2": {"0.5 eV": 31, "0.75 eV": 40, "1 eV": 32, "1.25 eV": 26, "1.5 eV": 28, "2 eV": 23, "3 eV": 16, "5 eV": 8.7}, "colour_CIELAB": {"L*": 78, "a*": 1, "b*": 2, "C*": 2}, "sunlight_absorbed_by_an_opaque_piece_percent": 44, "daylight_through_a_10_nm_film_percent": 21, "width_of_hyperbolic_range_eV": 0.0, "absorption_of_a_small_sphere_in_water_um2_per_um3": {"400 to 700 nm": 13, "700 to 1350 nm": 4.1}, "mean_interband_ε2_from_800_to_2500_nm": 32}, "structure": {"cell": {"a": 9.425, "c": 6.324}, "sites": [["Y", "6g", 0.3811, 0, 0.25], ["Ti", "2b", 0, 0, 0], ["Bi", "4d", "1/3", "2/3", 0], ["Bi", "6g", 0.7406, 0, 0.25]], "relaxed_in": "r²SCAN+rVV10", "starting_structure": "a guess, made by putting other elements into another crystal's structure, and relaxing or resizing it with learned potentials"}, "ground_state": {"method": "r²SCAN+rVV10", "program": "dft", "energy_above_hull_meV_per_atom": 72, "magnetic_order": "none"}, "notes_on_the_results": {"notes": ["The free electrons' plasma energy is 3.08 eV (1.9 across c and 4.6 along c). The plasmon is given for light polarised along c, where the crystal conducts best. That polarisation's ε₁ first rises through zero at 0.68 eV, but with an ε₂ of 47 that is too damped to count as a plasmon. The lowest zero that is sharp, or has little loss, is the plasmon at 15.00 eV.", "Up to 8 eV, the mean ε₂ of the transitions between bands has a local peak of 41 at 0.8 eV. For light polarised along c, the ε₂ of the transitions between bands is already over 1 at 0.3 eV, the lowest energy that is looked at, so no onset is given. A clear window, in which it stays under 1 just above the plasmon, is looked for only where the plasmon lies under 5 eV.", "At 633 nm, by axis, ε is 6.5 + 26i across c and −6.2 + 19i along c. Depending on the polarisation, it reflects 55% across c and 60% along c, a contrast of 6 points by the unrounded values.", "The absorption of a small sphere of it in water has no strong, clear peak between 0.5 and 5 eV, but rises to 62 μm² per μm³ by 5 eV. The sphere's plasmon needs ε₁ near −3.5 and a small ε₂.", "From 1.54 eV to 2.15 eV, ε₁ is negative for one polarisation and positive for another, and that is the widest of several such stretches. But to count as hyperbolic it has to be larger in size than ε₂ in both, and no such range is 0.05 eV wide. Within that stretch it comes nearest at 1.91 eV, where ε is 7.6 + 26i across c and −6.1 + 21i along c."]}, "run_times": {"this_property": ["r²SCAN+rVV10 single point with independent-particle optics (18 atoms, 175 k-points, 295 bands, k·p interpolation between the k-points): 1.9 min on 16 vCPUs (Intel Xeon)."]}}